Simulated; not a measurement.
{"formula": "MnIr2Te6", "space_group": "C2/m", "property": "surface energy and work function", "of": {"face": "(0 1 0)", "termination": "MnIr2Te6, with MnIr2Te6 at 2.01 Å beneath it as cut"}, "method": {"name": "r²SCAN on a slab", "program": "dft", "known_error": "In our r²SCAN tests on four faces of Fe and Ni, work functions were 0.25 to 1.0 eV too low, and Fe's mean surface energy matched measurement; other magnets' are untested."}, "notes": ["The slab was started in the crystal's magnetic order, and no other was tried at the face.", "The surface stress is rough: in our test on one face of a metal, it went from 0.8 to 1.9 N/m with the mesh and the thickness.", "The moments are sizes, for each element's outermost atoms, however deep those lie. Each is within a sphere whose radius is about 0.4 of its atom's shortest bond, so a change in that bond at the face changes the value by that alone.", "The cut breaks 7.1 Ir–Te (2.65 to 2.68 Å) and 3.6 Mn–Te (2.75 Å) bonds per nm², for the two new faces together.", "The slab is bare and stoichiometric. A learned potential (PET-OMat) chose its cut and starting positions, from which r²SCAN relaxed it. A reconstruction may have been missed, and no other thickness was tried.", "The values leave out spin–orbit coupling.", "The remaining notes are on the crystal's structure and ground state.", "r²SCAN can give a metal moments that are too large, or that the real one lacks, and can choose the wrong order."], "structure": {"cell": {"a": 20.125, "b": 4.025, "c": 5.591, "beta": 90.53}, "sites": [["Mn", "2a", 0, 0, 0], ["Ir", "4i", 0.3387, 0, 0.517], ["Te", "4i", 0.121, 0, 0.2091], ["Te", "4i", 0.2178, 0, 0.7271], ["Te", "4i", 0.4532, 0, 0.2894]], "relaxed_in": "r²SCAN", "starting_structure": "a calculated one from the Open Quantum Materials Database", "slab": {"atoms": 54, "thickness_A": 12.1, "surface_cell": {"a": 5.59, "b": 20.13, "gamma": 90.5}}}, "values": {"surface_energy_J_per_m2": 0.8, "work_function_eV": 4.91, "tensile_surface_stress_averaged_over_directions_N_per_m": -0.2, "outer_atoms_move_out_from_slab_middle_A": {"Te": {"least": -0.02, "greatest": 0.18}, "Ir": -0.32, "Mn": -0.22}, "moment_within_spheres_of_topmost_atoms_μB": {"Mn": 3.93}, "their_moment_within_spheres_in_the_crystal_μB": {"Mn": 3.7}}, "ground_state": {"method": "r²SCAN", "program": "dft", "energy_above_hull_meV_per_atom": 60, "magnetic_order": "ferromagnetic"}, "run_times": {"this_property": ["The learned potential PET-OMat, first guess at the structure, which DFT may not use (9 atoms): 15 s on 4 vCPUs (Intel Xeon).", "The learned potential PET-OMat, screening and relaxations of candidate slabs, 3 runs (at most 96 atoms): from 28 s (1 face) to 4.0 min (17 faces) on 16 vCPUs, summing to 4.9 min.", "r²SCAN relaxation in a fixed cell, 3 runs (spin-polarised, cell with vacuum): from 35 s (18 atoms, 63 k-points, 5 steps) to 3.0 min (54 atoms, 14 k-points, 6 steps) on 16 vCPUs (AMD EPYC), summing to 5.5 min.", "r²SCAN single point, 6 runs (spin-polarised): from 45 s (18 atoms, 140 k-points, cell with vacuum) to 4.9 min (54 atoms, 30 k-points, cell with vacuum) on 16 vCPUs, summing to 14 min.", "Together these used 6.6 vCPU-hours.", "These runs were for 3 cuts of its faces together."]}}